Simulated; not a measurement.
{"formula": "VRh2Ir", "space_group": "Cmcm", "property": "electric field gradients and quadrupole couplings", "method": {"name": "r²SCAN", "program": "dft", "known_error": "These runs use's own PAW data, which differ from the ground state's."}, "notes": ["The gradients are for atoms at rest. Vzz is the tensor's principal value of largest size. A coupling is the size of eQVzz/h, for the isotope's tabulated quadrupole moment Q (Stone, IAEA, INDC(NDS)-0833, 2021).", "Spin–orbit coupling is left out, which can move the gradients at and beside Ir. In our tests it moved some heavy elements' by next to nothing, and Bi's in Bi₂Se₃ by over half."], "caution": "Some of these results are doubtful; see the notes after them.", "structure": {"cell": {"a": 5.372, "b": 9.376, "c": 4.298}, "sites": [["V", "4c", 0, 0.169, 0.25], ["Rh", "8g", 0.2491, 0.9169, 0.25], ["Ir", "4c", 0, 0.6678, 0.25]], "relaxed_in": "r²SCAN", "starting_structure": "a calculated one from the Open Quantum Materials Database"}, "values": {"sites": {"V": {"Vzz_1e21_V_per_m2": -1.6, "asymmetry": 0.17, "isotope": "51V", "quadrupole_coupling_size_MHz": 2.01, "highest_NQR_line_MHz": 0.429}, "Rh": {"Vzz_1e21_V_per_m2": -2.58, "asymmetry": 0.91}, "Ir": {"Vzz_1e21_V_per_m2": 7.51, "asymmetry": 0.97, "Vzz_axis": "along a (towards a neighbouring V)", "isotope": "191Ir", "quadrupole_coupling_size_MHz": 148, "highest_NQR_line_MHz": 84.9}}}, "ground_state": {"method": "r²SCAN", "program": "dft", "energy_above_hull_meV_per_atom": 0, "magnetic_order": "none"}, "notes_on_the_results": {"notes": ["By Löwdin's projections in the DFT code, Ir's d orbitals hold 7.88 electrons, and dxy + dx²−y² − (dxz + dyz)/2 − dz² is 0.00, with z along the axis of Vzz. These counts move charge from anions to cations, so they compare only between sites with like neighbours, and to about 0.03 electron. A positive imbalance makes Vzz more positive, but uneven p orbitals, which aren't counted, often outweigh it.", "The gradient at Ir is less sure than the known error says.", "At V and Rh, a coarser mesh of k-points may change the gradient by up to a quarter, or by 0.04 × 10²¹ V/m² where it is small.", "Where the asymmetry is near 1, Vzz's sign and axis say little."]}, "run_times": {"this_property": ["r²SCAN single point with electric field gradients (8 atoms, 3,510 k-points): 2.0 min on 4 vCPUs (Intel Xeon).", "r²SCAN single point with electric field gradients on a coarser k-mesh as a check (8 atoms, 1,728 k-points): 37 s on 4 vCPUs (Intel Xeon).", "r²SCAN single point (8 atoms, 864 k-points): 52 s on 4 vCPUs (Intel Xeon).", "Together these used 14 vCPU-minutes."]}}